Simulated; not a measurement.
{"series": "recombinative desorption, as the strain changes (reaction: H* + H* → H₂(g); crystal: Si₀.₅Ge₀.₅; face: (001)-2×1; cover of the other sites: none; at the two atoms of one dimer (Si–H and Si–H))", "what_changes": "the strain", "about": "These values are gathered from the members' own records, and the series may have further members that aren't given here. A pair of members is compared in the methods that have both. The methods disagree on it if two put it in opposite orders, each by more than any stated margin, and it's otherwise too close to tell if one is within that margin. Signs are counted likewise. A percentage is null where the mean size is within the margin. Agreement between methods doesn't show that they're right.", "quantities": [{"quantity": "the barrier from the lowest earlier minimum on the surface to the saddle, in eV", "methods_and_checks": ["Plane-wave PAW DFT on slabs in the DFT code, with no zero-point terms. A learned potential proposed the structures, r²SCAN+rVV10 converged them, and any other method is a single point on those. This sort of step missed our check against measurements. Against 6 measured barriers to the desorption of H₂ from Si, Ge and diamond, and of HCl and HBr from Ge, with zero-point terms added and the lowest of our mechanisms for each, r²SCAN+rVV10 was off by 0.33 eV on average (15% of their mean size), and too high in 4. On the same structures the error was 0.34 eV (15%) in HSE06-D3(BJ), 0.43 eV (19%) in rev-vdW-DF2, 0.49 eV (21%) in RPBE. Of 8 differences over 0.3 eV between those cases, r²SCAN+rVV10 had the right sign in 8, and was off by 0.63 eV (39%) on average. Most of the references rest on desorption peaks with an assumed prefactor, and are uncertain by about 15%. The largest misses, on diamond, are each for one mechanism. RPBE has no dispersion term, so can put a state that dispersion binds, as it does a large adsorbed molecule, far too high. The methods' agreement is therefore also counted without it."], "members": [{"member": "that of growth on Si", "r²SCAN+rVV10": 2.47, "HSE06-D3(BJ)": 2.42, "rev-vdW-DF2": 2.29, "RPBE": 2.3}, {"member": "none", "r²SCAN+rVV10": 2.47, "HSE06-D3(BJ)": 2.42, "rev-vdW-DF2": 2.29, "RPBE": 2.3}], "agreement": {"margin": 0.03, "all methods but RPBE": {"on_each_member's_sign": {"agree": 2, "disagree": 0}, "on_each_pair's_order": {"agree": 0, "disagree": 0, "too_close_to_tell": 1}}, "all methods": {"on_each_member's_sign": {"agree": 2, "disagree": 0}, "on_each_pair's_order": {"agree": 0, "disagree": 0, "too_close_to_tell": 1}}, "HSE06-D3(BJ) against r²SCAN+rVV10": {"on_each_member's_sign": {"agree": 2, "disagree": 0}, "on_each_pair's_order": {"agree": 0, "disagree": 0, "too_close_to_tell": 1}, "mean_difference": -0.05, "mean_absolute_difference_as_percent_of_the_mean_size": 2.0, "mean_absolute_difference_in_changes_between_members_as_percent_of_their_mean_size": null}, "rev-vdW-DF2 against r²SCAN+rVV10": {"on_each_member's_sign": {"agree": 2, "disagree": 0}, "on_each_pair's_order": {"agree": 0, "disagree": 0, "too_close_to_tell": 1}, "mean_difference": -0.18, "mean_absolute_difference_as_percent_of_the_mean_size": 7.3, "mean_absolute_difference_in_changes_between_members_as_percent_of_their_mean_size": null}, "RPBE against r²SCAN+rVV10": {"on_each_member's_sign": {"agree": 2, "disagree": 0}, "on_each_pair's_order": {"agree": 0, "disagree": 0, "too_close_to_tell": 1}, "mean_difference": -0.17, "mean_absolute_difference_as_percent_of_the_mean_size": 6.9, "mean_absolute_difference_in_changes_between_members_as_percent_of_their_mean_size": null}}}, {"quantity": "the largest rise on the whole way from the reactants to the products, any desorption included, in eV", "methods_and_checks": ["Plane-wave PAW DFT on slabs in the DFT code, with no zero-point terms. A learned potential proposed the structures, r²SCAN+rVV10 converged them, and any other method is a single point on those. This sort of step missed our check against measurements. Against 6 measured barriers to the desorption of H₂ from Si, Ge and diamond, and of HCl and HBr from Ge, with zero-point terms added and the lowest of our mechanisms for each, r²SCAN+rVV10 was off by 0.33 eV on average (15% of their mean size), and too high in 4. On the same structures the error was 0.34 eV (15%) in HSE06-D3(BJ), 0.43 eV (19%) in rev-vdW-DF2, 0.49 eV (21%) in RPBE. Of 8 differences over 0.3 eV between those cases, r²SCAN+rVV10 had the right sign in 8, and was off by 0.63 eV (39%) on average. Most of the references rest on desorption peaks with an assumed prefactor, and are uncertain by about 15%. The largest misses, on diamond, are each for one mechanism. RPBE has no dispersion term, so can put a state that dispersion binds, as it does a large adsorbed molecule, far too high. The methods' agreement is therefore also counted without it."], "members": [{"member": "that of growth on Si", "r²SCAN+rVV10": 2.47, "HSE06-D3(BJ)": 2.42, "rev-vdW-DF2": 2.29, "RPBE": 2.3}, {"member": "none", "r²SCAN+rVV10": 2.47, "HSE06-D3(BJ)": 2.42, "rev-vdW-DF2": 2.29, "RPBE": 2.3}], "agreement": {"margin": 0.03, "all methods but RPBE": {"on_each_member's_sign": {"agree": 2, "disagree": 0}, "on_each_pair's_order": {"agree": 0, "disagree": 0, "too_close_to_tell": 1}}, "all methods": {"on_each_member's_sign": {"agree": 2, "disagree": 0}, "on_each_pair's_order": {"agree": 0, "disagree": 0, "too_close_to_tell": 1}}, "HSE06-D3(BJ) against r²SCAN+rVV10": {"on_each_member's_sign": {"agree": 2, "disagree": 0}, "on_each_pair's_order": {"agree": 0, "disagree": 0, "too_close_to_tell": 1}, "mean_difference": -0.05, "mean_absolute_difference_as_percent_of_the_mean_size": 2.0, "mean_absolute_difference_in_changes_between_members_as_percent_of_their_mean_size": null}, "rev-vdW-DF2 against r²SCAN+rVV10": {"on_each_member's_sign": {"agree": 2, "disagree": 0}, "on_each_pair's_order": {"agree": 0, "disagree": 0, "too_close_to_tell": 1}, "mean_difference": -0.18, "mean_absolute_difference_as_percent_of_the_mean_size": 7.3, "mean_absolute_difference_in_changes_between_members_as_percent_of_their_mean_size": null}, "RPBE against r²SCAN+rVV10": {"on_each_member's_sign": {"agree": 2, "disagree": 0}, "on_each_pair's_order": {"agree": 0, "disagree": 0, "too_close_to_tell": 1}, "mean_difference": -0.17, "mean_absolute_difference_as_percent_of_the_mean_size": 6.9, "mean_absolute_difference_in_changes_between_members_as_percent_of_their_mean_size": null}}}, {"quantity": "the reaction energy, in eV", "methods_and_checks": ["Plane-wave PAW DFT on slabs in the DFT code, with no zero-point terms. A learned potential proposed the structures, r²SCAN+rVV10 converged them, and any other method is a single point on those. This sort of step missed our check against measurements. Against 6 measured barriers to the desorption of H₂ from Si, Ge and diamond, and of HCl and HBr from Ge, with zero-point terms added and the lowest of our mechanisms for each, r²SCAN+rVV10 was off by 0.33 eV on average (15% of their mean size), and too high in 4. On the same structures the error was 0.34 eV (15%) in HSE06-D3(BJ), 0.43 eV (19%) in rev-vdW-DF2, 0.49 eV (21%) in RPBE. Of 8 differences over 0.3 eV between those cases, r²SCAN+rVV10 had the right sign in 8, and was off by 0.63 eV (39%) on average. Most of the references rest on desorption peaks with an assumed prefactor, and are uncertain by about 15%. The largest misses, on diamond, are each for one mechanism. RPBE has no dispersion term, so can put a state that dispersion binds, as it does a large adsorbed molecule, far too high. The methods' agreement is therefore also counted without it."], "members": [{"member": "that of growth on Si", "r²SCAN+rVV10": 2.0, "HSE06-D3(BJ)": 1.94, "rev-vdW-DF2": 1.68, "RPBE": 1.53}, {"member": "none", "r²SCAN+rVV10": 2.03, "HSE06-D3(BJ)": 1.97, "rev-vdW-DF2": 1.71, "RPBE": 1.57}], "agreement": {"margin": 0.03, "all methods but RPBE": {"on_each_member's_sign": {"agree": 2, "disagree": 0}, "on_each_pair's_order": {"agree": 0, "disagree": 0, "too_close_to_tell": 1}}, "all methods": {"on_each_member's_sign": {"agree": 2, "disagree": 0}, "on_each_pair's_order": {"agree": 0, "disagree": 0, "too_close_to_tell": 1}}, "HSE06-D3(BJ) against r²SCAN+rVV10": {"on_each_member's_sign": {"agree": 2, "disagree": 0}, "on_each_pair's_order": {"agree": 0, "disagree": 0, "too_close_to_tell": 1}, "mean_difference": -0.06, "mean_absolute_difference_as_percent_of_the_mean_size": 3.0, "mean_absolute_difference_in_changes_between_members_as_percent_of_their_mean_size": null}, "rev-vdW-DF2 against r²SCAN+rVV10": {"on_each_member's_sign": {"agree": 2, "disagree": 0}, "on_each_pair's_order": {"agree": 0, "disagree": 0, "too_close_to_tell": 1}, "mean_difference": -0.32, "mean_absolute_difference_as_percent_of_the_mean_size": 15.9, "mean_absolute_difference_in_changes_between_members_as_percent_of_their_mean_size": null}, "RPBE against r²SCAN+rVV10": {"on_each_member's_sign": {"agree": 2, "disagree": 0}, "on_each_pair's_order": {"agree": 0, "disagree": 0, "too_close_to_tell": 1}, "mean_difference": -0.465, "mean_absolute_difference_as_percent_of_the_mean_size": 23.1, "mean_absolute_difference_in_changes_between_members_as_percent_of_their_mean_size": null}}}]}